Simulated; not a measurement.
{"formula": "Ag2TcF7", "space_group": "C2/c", "property": "a calculation that gave no result", "of": {"calculation": "magnetocrystalline anisotropy", "settings": {"functional": "r2SCAN", "self-consistent": false}}, "method": {"name": "magnetocrystalline anisotropy, for the crystal as relaxed in r²SCAN", "program": "dft"}, "notes": ["The remaining notes are on the crystal's structure and ground state.", "r²SCAN can choose the wrong magnetic order, or give one to a crystal that really has none."], "caution": "The crystal's structure or ground state is in some doubt; see the notes after the results.", "structure": {"cell": {"a": 12.872, "b": 6.308, "c": 8.831, "beta": 129.48}, "sites": [["Ag", "8f", 0.189, 0.0738, 0.2741], ["Tc", "4e", 0, 0.6171, 0.25], ["F", "4e", 0, 0.9259, 0.25], ["F", "8f", 0.0892, 0.3456, 0.0251], ["F", "8f", 0.1172, 0.3698, 0.368], ["F", "8f", 0.1593, 0.3053, 0.7827]], "relaxed_in": "r²SCAN", "starting_structure": "a calculated one from the Alexandria database"}, "ground_state": {"method": "r²SCAN", "program": "dft", "energy_above_hull_meV_per_atom": 9, "magnetic_order": "antiferromagnetic"}, "notes_on_the_results": {"notes": ["The anisotropy is not settled, since second variation couldn't be solved, and self-consistent runs alone aren't made for an order of so low a symmetry. The finest k-mesh has 36 points, with a smearing of 0.05 eV.", "The remaining notes are on the crystal's structure and ground state.", "Without a U, the gap in r²SCAN of a compound with moments on an open d shell can be several times too narrow."]}, "run_times": {"this_calculation": ["r²SCAN single point with force-theorem magnetic anisotropy, stopped by an error (20 atoms, 36 k-points, spin-polarised): 28 s on 16 vCPUs (AMD EPYC).", "r²SCAN single point (20 atoms, 36 k-points, spin-polarised): 34 s on 4 vCPUs (AMD EPYC).", "pymatgen, Ewald sums of magnetic dipoles: 1 s on 4 vCPUs (AMD EPYC).", "Together these used 9.8 vCPU-minutes."]}}